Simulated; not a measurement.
{"formula": "BaSc2S4", "space_group": "Pnma", "property": "relaxed structure and formation energy", "method": {"name": "r²SCAN", "program": "dft", "known_error": "On compounds other than oxides and halides in our tests, it missed measured formation enthalpies by 0.06 eV per atom and volumes by 1.6% on average. Its competing phases and elements may have used any of our builds. Put on one zero, their energies agreed within 0.13 meV per atom in nine of ten, but about one magnetic run in fifty ended in another state."}, "notes": ["A learned potential took the relaxation's first steps, and DFT finished it. No distortion of lower symmetry was looked for, except any that an order of spins or orbitals brings, so the crystal may be unstable against one.", "The hull is built from a list of measured and predicted phases of these elements, in the same method. Most of those were relaxed by a learned potential and then loosely by DFT, which in a few left the potential's cell as it was.", "In our tests the cohesive energies of 22 transition metals missed by 0.4 eV per atom on average, and a compound carries its elements' errors in proportion.", "A label such as Sc1 counts that element's sites, in the structure's order.", "The formation energy is relative to bcc Ba, hcp Sc (ferromagnetic in r²SCAN, unlike the real metal; the moments lower that metal by about 40 meV per Sc atom) and orthorhombic S₈.", "Our list of phases has no other structure of this formula, so none was compared.", "The gap in r²SCAN is typically 20 to 30% too narrow, by our tests."], "values": {"formation_energy_eV_per_atom": -2.314, "energy_above_hull_meV_per_atom": 0, "cohesive_energy_eV_per_atom": 5.44, "band_gap_eV": 1.67, "gap_is_direct": true, "least_direct_gap_eV": 1.67, "density_g_per_cm3": 3.69, "volume_Å3_per_atom": 22.85, "magnetic_order": "none", "dimensions_of_bonding": 3, "is_polar": false, "nearest_neighbours_Å": {"Sc–S": 2.54, "Ba–S": 3.13}, "neighbours": {"Ba": "8 S at 3.13 to 3.26 Å", "Sc1 and Sc2": "6 S at 2.54 to 2.69 Å [ScS₆ octahedron, angles 83 to 100°]", "S1 and S3": "3 Sc at 2.54 to 2.61 Å and 2 Ba at 3.13 to 3.15 Å", "S2": "3 Sc (2 at 2.63 and 1 at 2.69 Å) and 2 Ba at 3.24 Å", "S4": "3 Sc (2 at 2.59 and 1 at 2.67 Å) and 2 Ba at 3.25 and 3.26 Å"}, "shortest_distances_of_other_pairs_Å": {"Ba–Sc": 3.82, "Ba–Ba": 3.84, "Sc–Sc": 3.84}, "lowest_mixture_of_other_formulas": [{"formula": "Ba3Sc2S6", "space_group": "R-3c", "share_of_atoms": 0.524, "formation_energy_eV_per_atom": -2.383, "structure_is_from": "our own calculations"}, {"formula": "Sc2S3", "space_group": "Fddd", "share_of_atoms": 0.476, "formation_energy_eV_per_atom": -2.197, "structure_is_from": "the Materials Project"}], "energy_above_that_mixture_meV_per_atom": -20}, "structure": {"cell": {"a": 11.963, "b": 3.841, "c": 13.92}, "sites": [["Ba", "4c", 0.2404, 0.25, 0.1651], ["Sc", "4c", 0.0626, 0.25, 0.3929], ["Sc", "4c", 0.0776, 0.25, 0.9002], ["S", "4c", 0.0794, 0.25, 0.5746], ["S", "4c", 0.295, 0.25, 0.8503], ["S", "4c", 0.3824, 0.25, 0.5221], ["S", "4c", 0.475, 0.25, 0.2836]], "relaxed_in": "r²SCAN", "before_relaxation": {"source": "a calculated one from the Alexandria database", "space_group": "Pnma", "cell": {"a": 12.006, "b": 3.86, "c": 13.948}, "sites": [["Ba", "4c", 0.2406, 0.25, 0.1652], ["Sc", "4c", 0.063, 0.25, 0.393], ["Sc", "4c", 0.0771, 0.25, 0.9002], ["S", "4c", 0.0786, 0.25, 0.5749], ["S", "4c", 0.2948, 0.25, 0.8506], ["S", "4c", 0.3824, 0.25, 0.5219], ["S", "4c", 0.4752, 0.25, 0.2836]]}}, "notes_on_the_results": {"notes": ["Through its 8 S, Ba shares faces with 2 Ba and 2 Sc, edges with 5 Sc, and corners with 2 Ba and 8 Sc. Through its 6 S, Sc1 shares faces with 2 Ba, edges with 4 Sc, and corners with 6 Ba and 4 Sc (Sc–S–Sc 125 to 132°). Through its 6 S, Sc2 shares edges with 5 Ba and 4 Sc, and corners with 2 Ba and 4 Sc (Sc–S–Sc 125 to 132°).", "The relaxed crystal is itself among the listed phases, one built by analogy with a form of SrSc₂S₄.", "No moments survive from a start with parallel spins.", "The band gap is direct, at Γ."]}, "run_times": {"relaxation_and_ground_state": ["The learned potential PET-MAD, first guess at the structure, which DFT may not use (28 atoms): 11 s on 4 vCPUs (Intel Xeon).", "r²SCAN single point (28 atoms, 20 k-points, spin-polarised): 43 s on 4 vCPUs (AMD EPYC).", "r²SCAN single point (28 atoms, 72 k-points): 15 s on 16 vCPUs (AMD EPYC).", "r²SCAN relaxation (28 atoms, 20 k-points, 5 steps): 13 s on 16 vCPUs (AMD EPYC).", "r²SCAN single point with band energies (28 atoms, 20 k-points, bands at 64 k-points): 29 s on 16 vCPUs (AMD EPYC).", "r²SCAN single point with band energies (28 atoms, 20 k-points, bands at 5 k-points): 26 s on 4 vCPUs (AMD EPYC).", "Together these used 21 vCPU-minutes."]}}